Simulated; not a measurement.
{"formula": "LaAl3", "space_group": "P6_3/mmc", "property": "relaxed structure and ground state", "method": {"name": "r²SCANh", "program": "dft", "in_general": "The crystal is relaxed with density functional theory in a plane-wave PAW code, using r²SCANh, a hybrid of r²SCAN with a tenth of exact exchange, with spin. DFT starts from a learned potential's guess (PET-MAD or PET-OMat) where that lies near the starting structure, and from the starting structure too where the guess goes far. A few collinear magnetic orders are tried wherever a moment survives, and the relaxation keeps the starting symmetry unless such an order lowers it. All this is at 0 K, for perfectly ordered crystals, without zero-point energy, spin–orbit coupling, a Hubbard U or long-range dispersion forces. Here r²SCAN relaxes each crystal first and searches its magnetic orders. r²SCANh then relaxes it again on a coarser k-mesh, and its energy is corrected to the usual mesh by the change that r²SCAN shows between the two. That leaves an error of about 2 meV per atom in an insulator, and up to 20 in a metal. Where both functionals give a crystal no moments and a gap of over 0.15 eV, and r²SCAN shows that the coarser mesh displaces its structure, that is corrected in the same way."}, "notes": ["r²SCANh began from r²SCAN's result, and ran on a coarser k-mesh. Its energy is corrected to the usual mesh by the change that r²SCAN shows between the two, which in a metal leaves it uncertain by 5 to 20 meV per atom."], "values": {"volume_Å3_per_atom": 22.35, "density_g_per_cm3": 4.08, "formation_energy_eV_per_atom": -0.512, "band_gap_eV": 0.0, "magnetic_order": "none"}, "structure": {"cell": {"a": 6.648, "c": 4.672}, "sites": [["La", "2c", "1/3", "2/3", 0.25], ["Al", "6h", 0.8639, 0.7278, 0.25]], "relaxed_in": "r²SCANh", "starting_structure": "a calculated one from the Materials Project", "before_relaxation": {"space_group": "P6_3/mmc", "cell": {"a": 6.695, "c": 4.622}, "sites": [["La", "2c", "1/3", "2/3", 0.25], ["Al", "6h", 0.8645, 0.729, 0.25]]}}, "notes_on_the_results": {"notes": ["Relaxed LaAl₃: space group P6_3/mmc, 8 atoms in the primitive cell, 22.35 Å³ per atom, 4.08 g/cm³", "Neighbours: La has 12 Al (6 at 3.26 and 6 at 3.34 Å) [distorted anticuboctahedron]. Al has 6 Al (2 at 2.71 and 4 at 2.81 Å) and 4 La (2 at 3.26 and 2 at 3.34 Å).", "Formation energy: −0.512 eV per atom, from double hcp La (space group P6_3/mmc) and fcc Al (space group Fm-3m).", "Magnetism: no moments.", "r²SCAN had relaxed the crystal to 22.42 Å³ per atom.", "Band gap (r²SCANh): none, so it is a metal."]}, "run_times": {"this_calculation": ["r²SCAN single point, 6 runs (8 atoms): from 5 s (216 k-points, spin-polarised, light settings) to 18 s (704 k-points) on 4 vCPUs, summing to 54 s.", "r²SCAN relaxation (8 atoms, 288 k-points, 6 steps): 12 s on 4 vCPUs (AMD EPYC).", "r²SCAN relaxation (8 atoms, 704 k-points, 5 steps): 5 s on 16 vCPUs (AMD EPYC).", "r²SCANh relaxation (8 atoms, 96 k-points, 6 steps): 4.4 min on 16 vCPUs (Intel Xeon).", "Together these used 76 vCPU-minutes."]}}